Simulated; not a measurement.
{"material": "amorphous SiO₂/largely crystalline HfO₂ with an oxide layer of 50% Ca and 50% Mg", "family": "dipole layers between amorphous silica and largely crystalline hafnia", "design": {"dopant": "Mg", "codopant": "Ca", "share": 50}, "added_cations_1e14_per_cm2": {"Ca": 3.63, "Mg": 3.63}, "method": "Learned potentials made this structure. NEP89 quenched the two films, and PET-MAD relaxed them, and then, with every mass set to 25 u, melted the middle of the stack at 5000 K, held it at 3200 K for 4.5 ps, cooled it to 1400 K in 9 ps and then to 100 K, and relaxed it. r²SCAN at 500 eV (PAW, Γ point, dipole correction) then relaxed it for up to 12 steps, towards 0.12 eV/Å. Atoms tagged 0 stayed where the potentials put them, and those tagged 2 moved as one body. The undoped stacks' and crystalline oxides' values were calculated beforehand in the DFT code, with the same PAW files. A threshold shift is the vacuum step of a blank, which is the same stack with a layer of HfO₂, less this stack's.", "check_against_measurements": "This method missed its check: for six elements, differences between mean shifts were 0.32 V off, where 0.25 was allowed and predicting no change gives 0.44. That supports a large change's direction, and not its size. The other quantities are unchecked. No measured shift was compared for Ca.", "limits": "There is no silicon channel, gate metal or fixed charge, and the layer was put at the interface by hand. The potentials have no explicit long-range electrostatics. PET-MAD's energies favour large dipoles more than r²SCAN's do, so it probably exaggerates differences between layers. The slab's free faces can set its gap. The melt's height is fixed by an assumed volume for each oxide, which the added thickness mostly repeats.", "note": "This is one small glass. Its step scatters from glass to glass by 0.6 to 1.2 V, depending on the layer, so only the mean of many is a prediction. A state's shares are as the DFT code divides it among the atoms, and another division would give other shares.", "zero_of_the_shifts": "The blank only adds HfO₂ to HfO₂, which should shift nothing, yet its vacuum step lies 0.26 ± 0.05 V from that of the stack with no layer, for an unknown cause. So the zero of these shifts is unsure by about that much, and those from the blank were mostly more negative than the measured ones.", "threshold_shift_of_all_cells_V": {"mean": -0.598, "standard_error": 0.076, "cells": 128, "mean_from_the_stack_with_no_layer": -0.333}, "r2SCAN": {"vacuum_step_hafnia_less_silica_eV": -0.174, "slab_gap_eV": 4.253, "highest_filled_state_shares": {"Si": 0.0, "O": 0.93, "Hf": 0.04, "Mg": 0.02, "Ca": 0.0}, "lowest_empty_state_shares": {"Si": 0.2, "O": 0.68, "Hf": 0.03, "Mg": 0.02, "Ca": 0.08}, "threshold_shift_V": -1.305, "largest_force_left_eV_per_angstrom": 1.549, "dopants": {"Ca": {"effective_coordination_number": 4.55, "oxygen_bond_angstrom": 2.343, "share_of_its_oxygens_on_Si": 0.82, "share_of_its_oxygens_on_Hf": 0.24}, "Mg": {"effective_coordination_number": 4.38, "oxygen_bond_angstrom": 2.03, "share_of_its_oxygens_on_Si": 0.57, "share_of_its_oxygens_on_Hf": 0.5}}, "Si_O_Si_bridges": 41, "oxygens_on_one_Si": 14, "O_O_bonds": 0}, "structure_from_the_learned_potentials": {"cell_angstrom": [10.5, 10.5, 28.0], "elements": "Si O Si O O O O O O Si O O Si O O O Si O O O Si O O O Si O O O O O Si O Si Si Si Si Si Si O O O O O Si Si O O O Si O O Si O Si Si O O Si O Si O O O O Si O O O O O Si O O Hf O O O O O O O O Hf Hf O Hf O O Hf O O O O O O O O O Hf Hf Hf Hf Hf Hf Hf O Hf O O O O O Hf Hf Hf Hf O O O Hf O O O Hf O O O Hf O O O O O Hf Hf O O O O Hf O Hf O O O O O Mg Ca O Mg O O Mg Ca O O Ca Ca Mg", "tags": "0010100110000100011111110000010100001110001101101101011001100100011011102112212211121121212121122212121112211112112122112222112222121221121212211111111111111111", "positions_angstrom": [[4.132, 8.754, 5.873], [2.688, 8.373, 5.172], [9.762, 9.131, 13.313], [7.721, 10.191, 6.235], [0.14, 7.914, 10.473], [3.812, 10.216, 6.481], [1.936, 1.716, 5.992], [3.864, 2.851, 10.094], [5.325, 0.34, 12.608], [5.612, 3.394, 6.585], [0.353, 2.418, 8.082], [10.269, 0.332, 6.588], [8.254, 7.881, 8.409], [10.092, 5.311, 11.36], [8.756, 3.938, 7.844], [3.432, 5.638, 8.292], [9.342, 2.672, 8.675], [1.992, 1.1, 10.814], [1.862, 6.567, 12.055], [8.356, 5.3, 14.756], [3.259, 7.434, 11.727], [5.799, 4.478, 10.688], [8.451, 3.609, 12.658], [1.48, 5.834, 9.678], [0.407, 1.832, 6.543], [3.043, 1.366, 8.261], [9.001, 9.326, 8.392], [4.945, 4.82, 6.162], [0.233, 7.231, 5.493], [9.523, 7.629, 13.865], [9.237, 6.753, 5.932], [3.139, 7.822, 10.088], [8.638, 3.799, 6.217], [2.546, 6.866, 8.917], [3.883, 5.871, 6.737], [1.753, 7.31, 6.019], [0.616, 6.504, 10.923], [7.529, 4.203, 13.889], [4.371, 0.221, 10.159], [9.83, 2.774, 5.716], [2.514, 5.866, 5.841], [5.71, 3.415, 8.19], [0.549, 3.192, 12.523], [9.635, 0.221, 15.804], [7.04, 8.724, 6.015], [4.162, 3.991, 12.834], [0.707, 9.699, 12.9], [8.46, 1.379, 8.197], [5.47, 3.18, 9.801], [9.47, 2.931, 10.276], [4.424, 7.41, 6.761], [7.587, 8.642, 11.202], [5.634, 8.903, 5.211], [5.229, 4.986, 12.148], [9.749, 3.741, 11.722], [9.16, 6.843, 7.554], [8.917, 5.226, 5.504], [3.238, 1.318, 9.849], [7.914, 7.601, 9.961], [3.354, 1.25, 6.693], [6.888, 8.104, 7.537], [6.789, 7.975, 12.398], [7.098, 3.296, 5.92], [4.581, 2.198, 6.181], [8.854, 0.055, 7.347], [6.268, 1.926, 10.453], [6.793, 9.885, 10.535], [1.863, 7.658, 7.638], [8.898, 9.371, 11.893], [4.438, 6.337, 11.769], [5.717, 0.481, 11.054], [8.114, 7.74, 5.269], [9.153, 1.532, 22.774], [6.811, 1.605, 17.589], [8.025, 5.148, 19.205], [6.344, 1.529, 22.824], [9.154, 5.034, 22.772], [0.06, 9.72, 16.731], [1.414, 3.28, 21.013], [3.909, 8.53, 22.775], [5.519, 6.528, 17.071], [0.137, 1.288, 18.609], [1.551, 8.476, 17.581], [10.448, 10.278, 22.401], [0.597, 3.268, 17.341], [4.173, 3.284, 18.708], [3.904, 1.536, 22.77], [5.758, 10.37, 17.152], [7.781, 1.531, 21.301], [2.767, 6.844, 17.208], [3.945, 6.779, 20.815], [8.02, 6.733, 17.139], [9.16, 8.532, 22.775], [5.355, 1.54, 19.01], [1.02, 4.861, 15.3], [3.901, 5.034, 22.776], [6.343, 5.03, 22.826], [3.939, 3.287, 20.815], [6.843, 4.98, 17.591], [5.198, 6.78, 22.401], [6.57, 8.302, 17.087], [2.533, 5.032, 21.299], [9.635, 3.168, 18.706], [9.381, 6.809, 18.652], [4.171, 6.691, 18.681], [6.664, 3.281, 21.012], [10.451, 6.781, 22.397], [0.022, 5.102, 18.798], [8.159, 3.291, 17.372], [8.08, 1.428, 19.194], [2.482, 1.826, 14.978], [9.19, 3.279, 20.818], [1.495, 5.088, 17.279], [1.785, 1.657, 17.006], [7.781, 5.031, 21.301], [4.217, 10.288, 18.64], [9.193, 10.279, 20.817], [1.094, 5.031, 22.822], [0.242, 6.874, 16.971], [9.419, 10.208, 18.706], [1.094, 1.53, 22.828], [6.35, 8.532, 22.827], [6.667, 10.28, 21.009], [5.193, 3.281, 22.399], [6.403, 8.326, 15.103], [5.631, 3.256, 17.147], [6.669, 6.782, 21.014], [5.201, 10.279, 22.399], [1.417, 10.281, 21.013], [3.944, 10.277, 20.818], [8.003, 8.615, 18.944], [9.194, 6.782, 20.815], [3.032, 3.416, 17.016], [2.536, 8.532, 21.301], [2.53, 1.531, 21.302], [2.833, 1.59, 18.983], [2.797, 5.002, 19.118], [1.42, 6.782, 21.007], [3.612, 8.637, 12.711], [10.444, 3.279, 22.401], [0.11, 8.519, 19.011], [7.786, 8.531, 21.302], [1.101, 8.529, 22.824], [2.79, 8.536, 19.199], [10.5, 1.543, 15.595], [5.368, 4.982, 19.017], [8.379, 0.302, 16.878], [7.519, 7.041, 13.997], [0.251, 10.04, 10.646], [9.075, 10.111, 14.433], [10.091, 6.199, 15.124], [5.225, 8.464, 18.681], [6.663, 3.136, 14.653], [5.496, 9.026, 13.448], [4.424, 3.159, 15.013], [2.723, 10.194, 17.18], [6.483, 5.312, 13.132], [2.667, 0.256, 13.088], [2.379, 4.073, 11.462], [0.835, 3.03, 14.526]]}, "structure_after_r2SCAN": {"cell_angstrom": [10.5, 10.5, 28.0], "elements": "Si O Si O O O O O O Si O O Si O O O Si O O O Si O O O Si O O O O O Si O Si Si Si Si Si Si O O O O O Si Si O O O Si O O Si O Si Si O O Si O Si O O O O Si O O O O O Si O O Hf O O O O O O O O Hf Hf O Hf O O Hf O O O O O O O O O Hf Hf Hf Hf Hf Hf Hf O Hf O O O O O Hf Hf Hf Hf O O O Hf O O O Hf O O O Hf O O O O O Hf Hf O O O O Hf O Hf O O O O O Mg Ca O Mg O O Mg Ca O O Ca Ca Mg", "tags": "0010100110000100011111110000010100001110001101101101011001100100011011102112212211121121212121122212121112211112112122112222112222121221121212211111111111111111", "positions_angstrom": [[4.132, 8.754, 5.873], [2.688, 8.373, 5.172], [9.705, 8.98, 12.967], [7.721, 10.191, 6.235], [0.031, 7.924, 10.144], [3.812, 10.216, 6.481], [1.936, 1.716, 5.992], [3.772, 2.92, 10.035], [5.284, 0.451, 12.621], [5.612, 3.394, 6.585], [0.353, 2.418, 8.082], [10.269, 0.332, 6.588], [8.254, 7.881, 8.409], [9.922, 5.41, 11.12], [8.756, 3.938, 7.844], [3.432, 5.638, 8.292], [9.342, 2.672, 8.675], [1.792, 1.172, 10.701], [1.65, 6.719, 11.974], [8.087, 5.271, 14.815], [3.135, 7.437, 11.732], [5.728, 4.536, 10.627], [8.474, 3.768, 12.578], [1.473, 5.838, 9.643], [0.407, 1.832, 6.543], [3.043, 1.366, 8.261], [9.001, 9.326, 8.392], [4.945, 4.82, 6.162], [0.233, 7.231, 5.493], [9.381, 7.462, 13.41], [9.237, 6.753, 5.932], [3.165, 7.8, 10.084], [8.638, 3.799, 6.217], [2.546, 6.866, 8.917], [3.883, 5.871, 6.737], [1.753, 7.31, 6.019], [0.49, 6.575, 10.772], [7.531, 4.047, 13.869], [4.183, 0.29, 10.294], [9.83, 2.774, 5.716], [2.514, 5.866, 5.841], [5.71, 3.415, 8.19], [0.579, 3.399, 12.322], [9.791, 0.478, 15.244], [7.04, 8.724, 6.015], [4.16, 3.732, 12.68], [0.653, 9.513, 12.51], [8.46, 1.379, 8.197], [5.39, 3.213, 9.775], [9.396, 2.924, 10.255], [4.424, 7.41, 6.761], [7.39, 8.605, 11.075], [5.634, 8.903, 5.211], [5.13, 4.883, 12.122], [9.729, 3.855, 11.598], [9.16, 6.843, 7.554], [8.917, 5.226, 5.504], [3.108, 1.401, 9.851], [7.786, 7.543, 9.895], [3.354, 1.25, 6.693], [6.888, 8.104, 7.537], [6.551, 7.86, 12.193], [7.098, 3.296, 5.92], [4.581, 2.198, 6.181], [8.854, 0.055, 7.347], [6.169, 1.95, 10.431], [6.574, 9.869, 10.461], [1.863, 7.658, 7.638], [8.74, 9.334, 11.656], [4.146, 6.158, 11.895], [5.605, 0.529, 11.05], [8.114, 7.74, 5.269], [9.544, 1.888, 22.162], [7.174, 2.022, 16.843], [8.438, 5.538, 18.574], [6.735, 1.886, 22.212], [9.545, 5.39, 22.159], [0.636, 10.403, 16.123], [1.805, 3.637, 20.4], [4.3, 8.887, 22.163], [6.007, 6.985, 16.594], [0.511, 1.671, 18.15], [1.986, 8.829, 16.962], [10.839, 10.635, 21.788], [0.866, 3.517, 16.604], [4.558, 3.697, 18.097], [4.295, 1.893, 22.158], [6.06, 10.771, 16.489], [8.172, 1.888, 20.689], [3.181, 7.166, 16.566], [4.336, 7.136, 20.203], [8.567, 7.192, 16.47], [9.55, 8.889, 22.162], [5.744, 1.953, 18.304], [1.076, 5.234, 14.783], [4.292, 5.391, 22.163], [6.734, 5.386, 22.213], [4.33, 3.644, 20.203], [7.23, 5.378, 16.96], [5.589, 7.137, 21.788], [7.018, 8.821, 16.615], [2.923, 5.388, 20.687], [9.973, 3.539, 18.102], [9.804, 7.198, 18.078], [4.574, 7.067, 18.079], [7.055, 3.638, 20.399], [10.842, 7.137, 21.784], [0.42, 5.423, 18.118], [8.516, 3.642, 16.81], [8.438, 1.792, 18.548], [2.398, 1.887, 14.626], [9.581, 3.636, 20.205], [1.856, 5.411, 16.634], [2.062, 1.866, 16.678], [8.172, 5.388, 20.688], [4.646, 10.672, 18.057], [9.584, 10.636, 20.204], [1.485, 5.388, 22.21], [0.669, 7.284, 16.42], [9.788, 10.585, 18.172], [1.484, 1.886, 22.216], [6.741, 8.889, 22.214], [7.058, 10.636, 20.396], [5.584, 3.638, 21.786], [6.626, 8.591, 14.711], [5.966, 3.735, 16.543], [7.06, 7.139, 20.402], [5.592, 10.636, 21.787], [1.808, 10.638, 20.4], [4.334, 10.634, 20.205], [8.423, 8.927, 18.452], [9.584, 7.139, 20.202], [3.346, 3.622, 16.437], [2.927, 8.889, 20.688], [2.921, 1.888, 20.689], [3.205, 1.906, 18.45], [3.175, 5.358, 18.488], [1.811, 7.139, 20.394], [3.55, 8.654, 12.668], [10.835, 3.636, 21.789], [0.513, 8.934, 18.36], [8.176, 8.888, 20.69], [1.491, 8.886, 22.211], [3.18, 8.843, 18.58], [10.019, 1.975, 14.76], [5.742, 5.363, 18.437], [8.62, 0.328, 16.432], [7.396, 7.006, 13.79], [0.11, 10.059, 10.381], [9.199, 9.913, 14.176], [9.991, 6.434, 14.961], [5.648, 8.885, 18.155], [6.996, 2.686, 14.516], [5.421, 9.099, 13.309], [4.616, 2.746, 14.627], [3.212, 10.506, 16.6], [6.327, 5.087, 13.194], [2.465, 0.276, 12.888], [2.372, 4.263, 11.395], [0.846, 3.304, 14.328]]}, "run_times": ["melt and quench of 2 cells with the learned potential PET-MAD, 64 runs (160 atoms): 2,110 to 10,808 s each on 4 vCPUs (AMD EPYC, Intel Xeon).", "r²SCAN relaxation, 128 runs (160 atoms): 82 to 822 s each on 16 vCPUs (AMD EPYC, Intel Xeon).", "HSE06 single point, 4 runs (160 atoms): 378 to 899 s each on 16 vCPUs (AMD EPYC, Intel Xeon)."]}